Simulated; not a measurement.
{"formula": "InGaN2", "space_group": "Pmc2_1", "property": "point defect", "of": {"defect": "C on N's site", "site": ["N", "2a", 0, 0.1838, 0.6014]}, "method": {"name": "r²SCAN supercell at one k-point, searched from several starting structures in PBEsol, corrected for its size, and set against HSE06's band edges", "program": "VASP 6.6.1, with our DFT code for the band edges and the permittivity, and pydefect 0.10.1 for the correction", "known_error": "Twenty-four acceptors' levels were 0.26 eV from measured ones on average, and mostly too deep, and localised holes were up to 0.8 eV too deep; formation energies were 0.5 eV off for Schottky and Frenkel pairs, nearly all in halides, and a like calculation of neutral oxygen vacancies was 0.8 eV off."}, "notes": ["Only the nearest neighbours are listed, so longer bonds may be left out."], "caution": "Some of these results are doubtful; see the notes after them.", "structure": {"cell": {"a": 3.344, "b": 5.855, "c": 5.452}, "sites": [["In", "2a", 0, 0.1736, 0], ["Ga", "2b", 0.5, 0.3394, 0.499], ["N", "2a", 0, 0.1838, 0.6014], ["N", "2b", 0.5, 0.3573, 0.1423]], "relaxed_in": "r²SCAN", "starting_structure": "an ordered model of a disordered alloy, made by putting other elements into a structure from the Materials Project or the Crystallography Open Database and relaxing it with the learned potential PET-OMat"}, "values": {"host_band_gap_eV": 1.59, "stable_charges": [0, -1], "further_charges_may_be_stable": true, "transition_levels": [{"charges": "0/-1", "above_valence_band_eV": 0.61, "below_conduction_band_eV": 0.97}], "formation_energy_with_fermi_level_at_valence_band_top_eV": {"0": 3.43, "-1": 4.04}, "formation_energy_with_fermi_level_in_mid_gap_eV": 3.25, "growth_for_these_energies": {"chemical_potentials_from_elements_at_0_K_eV": {"C": 0.0, "N": -0.2}, "in_equilibrium_with": ["the phases into which the crystal would decompose, in its place", "elemental C", "elemental In", "solid GaN from the Materials Project"]}, "unpaired_electrons": {"0": 1, "-1": 0}}, "ground_state": {"method": "r²SCAN", "program": "our DFT code", "energy_above_hull_meV_per_atom": 33, "magnetic_order": "none"}, "notes_on_the_results": {"notes": ["Charges from +1 to −1 were calculated, in a supercell of 64 atoms whose images lie 10.4 Å apart. There, at one mean-value k-point, away from Γ, VASP relaxed eight defect structures with PBEsol, and then, with r²SCAN, the best at each charge that the defect held. A relaxation stops, often at its first step in the second functional, once it is predicted to gain under 4 meV more in the first or 8 meV in the second, and that gain is counted. One that runs out of steps may have up to 50 meV left. The size correction (after Kumagai and Oba) uses a static permittivity of 11.2 to 12.4 by axis. Of two sites it is on the one that is lowest at a charge of −1, by 0.28 eV in PBEsol. Its other charges were started only there, and on another site its levels may differ.", "Aligned by the mean electrostatic potential, HSE06's valence-band top lies 0.52 eV below r²SCAN's, and its conduction-band bottom 0.21 eV above r²SCAN's, whose gap is 0.86 eV with the supercell's settings. Unless it is said below, a deep level stays put while those edges move, so its depth changes by that edge's shift.", "At the level (0/−1) the hole is localised on and around one C (one with 2 Ga and 2 In neighbours), though it is at the point of spreading. Its energy is taken from the orbital that it empties, in the distorted cell with that orbital filled, since r²SCAN would spread it out, and moves with the valence-band top from r²SCAN to HSE06. In our tests holes that spread this far over their neighbours came out 0.2 to 0.3 eV too deep in a cell of the usual size. It isn't known whether the defect can turn positive, since no starting structure put a second hole into the first one's distortion.", "At a charge of −1, it has 2 Ga at 1.97 Å and 2 In at 2.15 Å, where N had 2 Ga at 1.98 Å and 2 In at 2.17 Å. At a charge of 0 the defect has the localised hole. 26% of its orbital is on one C, with 14% on one In nearby. The C's 2 bonds to Ga, of 1.97 Å, lengthen by 0.04 Å, and its 2 bonds to In, of 2.15 Å, lengthen by between 0.01 and 0.08 Å.", "By these energies the crystal can't form from N₂ at 1000 K and 1 bar (−1.03 eV for N), so, of the growths that its competing phases allow, the one that needs the least of that gas is taken, whether or not it is the best. These energies put the crystal 33 meV per atom above its competing phases of other formulas, so it is taken as level with them, which narrows the chemical potentials' range or fixes them.", "The following capture's numbers are only for information, and aren't settled, since the carrier is loosely trapped, and in GaN such a one's emission came out 0.8 eV too low. At a charge of 0 the defect can capture an electron from the conduction-band bottom, which frees 0.97 eV. The atoms then move, by 1.5 amu^½ Å in mass-weighted distance, and give 0.35 eV to phonons, so the emission peaks at 0.62 eV. Of that relaxation, 0.14 eV is the correction for the cell's size, mostly for the ions' polarisation beyond it. The motion and its forces are only those within the cell. By the forces that set off that motion, the phonons' mean energy is 56 meV, and so the Huang–Rhys factor is 6.3. That makes the band 0.33 eV wide at half its height in the cold, and 0.37 eV at 300 K. The two states' parabolas cross 0.28 eV up, which is the classical barrier to capture without light. Any error in HSE06's gap passes into these energies.", "These further numbers aren't settled. A state at a charge of +1 isn't counted, since this method can't put a further, loosely held hole on the same footing as the trapped first one. If it is counted, then by r²SCAN's own states, at +1, 0 and −1, without the trapped one, (+1/−1) lies 0.38 eV above the valence-band top. A carrier in a wide orbital is counted from its band edge there, and moves with it from r²SCAN to HSE06. The energy of so spread a hole depends on the cell. At its one k-point, the perfect crystal's highest filled level lies 0.10 eV below the valence-band top.", "The remaining notes are on the crystal's structure and ground state.", "At its size, the gap in r²SCAN is typically 20 to 40% too narrow, by our tests, and can be under half the real one."]}, "run_times": {"this_property": ["Our DFT code, r²SCAN single point (8 atoms, 90 k-points): 5 s on 4 vCPUs (AMD EPYC).", "Our DFT code, HSE06 single point (8 atoms, 160 k-points): 19 s on 16 vCPUs (AMD EPYC).", "Our DFT code, r²SCAN single point with band energies (8 atoms, 250 k-points, bands at 4 k-points): 8 s on 4 vCPUs (AMD EPYC).", "Our DFT code, r²SCAN DFPT Γ-point phonons, permittivity and Born charges with their ground state (8 atoms, 224 k-points, further k-points of its own for the field's response): 33 s on 16 vCPUs (AMD EPYC).", "pydefect, finite-size charge corrections, 12 runs: 2 to 3 s each on 4 vCPUs (AMD EPYC), summing to 33 s.", "Its runs, timed or not, include those on the perfect crystal, and any on an element, but not those behind its hull of competing phases."]}}